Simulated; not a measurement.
{"formula": "Er2AlSi2", "space_group": "Immm", "property": "orbital make-up of the electronic states", "method": {"name": "r²SCAN, with Löwdin's projections of the states", "program": "our DFT code", "known_error": "In our tests on 61 crystals, our DFT code and VASP agreed within 0.05 eV on a centre and 1 point on a share nine times in ten, but another choice of orbitals often changes a share by 10 to 60% of itself, and typically moves a centre by 0.1 eV, or by 0.3 for an early metal's d and 0.7 for a metal's p."}, "notes": ["Our DFT code projects the states on free atoms' orbitals, made orthogonal by Löwdin's method, and our own script averages over energy, so counts and shares are approximate.", "A shell's centre is the mean energy of the middle 80% of its filled states, over all its element's atoms, and its marks are the means around their 10% and 90% points. Its count includes its share of the bonds, so a formally empty shell has one too.", "Energies are from the Fermi level, and states are counted down to −17 eV. A shell may have gaps between its marks, so its centre is a mean and needn't be a level. Weight in a distant band can pull a mark far out, and the centre too.", "Densities of states are of both spins, and are converged to about 5%, except beside narrow peaks and in dips. Those at the Fermi level are averaged over about 0.1 eV, so beside a steep edge they take in its tail.", "The rest of the states lies in shells that aren't named, such as most elements' outer s, or in no orbital, as between the atoms. Most metals' empty p shells aren't projected on, so their neighbours' counts and shares take in part of that weight.", "The d shell of Er is wide enough to take in part of the neighbours' states, so its weight in the filled states and at the Fermi level can be too high.", "The remaining notes are on the crystal's structure and ground state.", "Er is calculated as trivalent, with its 4f electrons held in the core, so their moment and levels are left out. Its PAW file is pslibrary's, regenerated with an added f projector that was set by agreement with VASP."], "values": {"filled_shells": {"Er 5d": {"electrons_per_atom": 2.3, "centre_eV": -2.15, "lower_mark_eV": -7.1, "upper_mark_eV": -0.3}, "Al 3p": {"electrons_per_atom": 2.2, "centre_eV": -3.48, "lower_mark_eV": -8.8, "upper_mark_eV": -0.9}, "Si 3p": {"electrons_per_atom": 3.0, "centre_eV": -3.08, "lower_mark_eV": -6.8, "upper_mark_eV": -1.0}}, "states_at_the_fermi_level_per_eV_per_atom": 0.45, "mean_states_per_eV_per_atom_in_ranges_from_the_fermi_level": {"−1.5 to 0 eV": 0.56, "−0.3 to 0 eV": 0.54, "0 to 0.3 eV": 0.32, "0 to 1.5 eV": 0.28}, "shares_at_the_fermi_level_percent": {"Er 5d": 62, "Si 3p": 17, "Al 3p": 7, "the rest": 14}, "states_at_the_fermi_level_per_eV_per_atom_of_its_element": {"Er 5d": 0.7, "Al 3p": 0.15, "Si 3p": 0.2}}, "structure": {"cell": {"a": 4.039, "b": 5.658, "c": 8.599}, "sites": [["Er", "4i", 0, 0, 0.2893], ["Al", "2b", 0, 0.5, 0.5], ["Si", "4g", 0, 0.2896, 0]], "relaxed_in": "r²SCAN", "starting_structure": "a measured one from the Crystallography Open Database"}, "ground_state": {"method": "r²SCAN", "program": "our DFT code", "energy_above_hull_meV_per_atom": 0, "magnetic_order_without_4f_moments": "none"}, "notes_on_the_results": {"notes": ["Within 1.5 eV of the Fermi level the density of states, per eV and atom and averaged over about 0.1 eV, is highest (0.82) at the lower end of that range. Within 1.5 eV of the Fermi level it is lowest (0.19) at +0.65 eV."]}, "run_times": {"this_property": ["Our DFT code, r²SCAN single point with density of states (5 atoms, 11×11×11 k-mesh, 20×20×20 k-mesh for the density of states): 20 s on 16 vCPUs (AMD EPYC)."]}}